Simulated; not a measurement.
{"material": "amorphous AlNbO₄ on GaN", "family": "amorphous insulators on GaN and silicon carbide", "design": {"channel": "GaN", "host": "Nb", "guest": "Al", "share": 0.5, "nitrogen": 0}, "what": "one periodic stack of amorphous AlNbO₄ and GaN(0001), with two interfaces", "formula": "Al19Ga120Nb19H18N120O85", "method": "Quenched from the melt with the learned potential PET-MAD, and partly relaxed in r²SCAN with the channel's inner planes held. The barriers use this stack's line-up, HSE06 edges for the channel, and dielectric-dependent PBE0 edges for the vibrating glass. The channel is two mirrored halves, whose backs are capped with hydrogen and face each other across a gap.", "check_against_measurements": {"summary": "Barriers for holes were compared with 18 photoemission values from three groups, mostly of simple oxides on GaN. A change of insulator within one group's values was 0.63 eV off, against 1.03 eV for predicting no change, but among the metal oxides alone it was hardly better than predicting no change. Barriers for electrons failed the same check (1.6 eV off, no better than no change), and oxynitrides, the interface's own dipole and the other properties are unchecked.", "properties": {"barrier for holes": {"bar": "missed, with an error in a change of 0.63 eV, where 0.5 was allowed and predicting no change gives 1.03", "least_change_taken_as_resolved": "0.65 eV"}}, "failed": {"barrier for electrons": "an error in a change of 1.63 eV, against a bar of 0.50 and 1.60 for predicting no change"}}, "known_limit": "Against 12 measured cases on GaN and SiC, ten of this method's conduction edges were within about 0.8 eV, as often high as low. MgO's was about 3 eV too low, and that of an oxide of Al and Ti 1.5 eV too high. So a change in the barrier for electrons between insulators was no better than predicting none.", "caveats": ["By our own rule, a cell is partly crystallised if its cations' strongest Bragg peak is over half a perfect crystal's. Glassy ones have 0.15 to 0.4 of it, and some lie between.", "The hybrid's gaps of these glasses can miss those of real films by about 2 eV either way. Silica's is 9.9 eV against a measured 8.9 (Afanas'ev and Stesmans, 2000), and MgO's barriers on GaN are 2.3 eV for holes and 0.1 for electrons, against a measured 1.2 and 2.8 (Supardan and colleagues, 2019)."], "against_photoemission": "This very pair wasn't compared. In the check's Al₂O₃ on GaN, the insulator's conduction edge over the channel's valence edge is 0.13 eV above the median of 3 series of measurements (whose values span 0.8 eV), and the barrier for holes is within 0.1 eV of the median of 2 series of measurements (whose values span 0.8 eV). In the check's Al₀.₆₄Ti₀.₃₆O₁.₆₈ on GaN, the insulator's conduction edge over the channel's valence edge is 1.55 eV above one group's measured value, and the barrier for holes is 0.66 eV above one group's measured value. This design may miss by another amount.", "quench_ps": 13.8, "partly_crystallised": false, "strongest_bragg_peak_of_the_cations": 0.292, "barriers_ev": {"electrons": 1.388, "holes": 1.324}, "r2scan_gap_at_one_k_point_ev": 2.337, "largest_force_left_ev_angstrom": 0.074, "structure_from_learned_potential": {"lattice_angstrom": [[9.567, 5.524, 0.0], [-9.567, 5.524, 0.0], [0.0, 0.0, 47.961]], "sites_fractional": [["Ga", 0.9998, 0.5035, 0.5855], ["Ga", 0.1677, 0.8396, 0.5852], ["Ga", 0.0002, 0.0007, 0.5832], ["Ga", 0.1678, 0.3362, 0.5828], ["Ga", 0.3329, 0.6681, 0.5843], ["Ga", 0.3322, 0.1687, 0.5859], ["Ga", 0.5017, 0.5005, 0.5818], ["Ga", 0.6659, 0.8343, 0.5856], ["Ga", 0.5053, 0.0052, 0.5851], ["Ga", 0.6633, 0.3325, 0.5854], ["Ga", 0.8353, 0.665, 0.5864], ["Ga", 0.8374, 0.1707, 0.5848], ["N", 0.1678, 0.6723, 0.5723], ["N", 0.3372, 0.0047, 0.5723], ["N", 0.1688, 0.1693, 0.5708], ["N", 0.3343, 0.5027, 0.5704], ["N", 0.4981, 0.8354, 0.5717], ["N", 0.4982, 0.3314, 0.5711], ["N", 0.6715, 0.6686, 0.5715], ["N", 0.8318, 0.0008, 0.5718], ["N", 0.6714, 0.171, 0.5714], ["N", 0.8314, 0.4973, 0.5719], ["N", 0.9989, 0.8329, 0.5716], ["N", 0.0009, 0.3379, 0.5708], ["Ga", 0.1667, 0.6675, 0.5312], ["Ga", 0.3342, 0.0009, 0.5313], ["Ga", 0.1676, 0.1672, 0.5305], ["Ga", 0.3334, 0.5005, 0.5301], ["Ga", 0.4998, 0.8338, 0.5311], ["Ga", 0.4997, 0.3321, 0.5306], ["Ga", 0.6686, 0.6677, 0.531], ["Ga", 0.8326, 0.0, 0.531], ["Ga", 0.6677, 0.1676, 0.531], ["Ga", 0.8329, 0.4994, 0.5313], ["Ga", 0.9994, 0.8326, 0.531], ["Ga", 0.9996, 0.334, 0.5306], ["N", 0.0, 0.5, 0.5175], ["N", 0.1667, 0.8333, 0.5175], ["N", 0.0, 0.0, 0.5175], ["N", 0.1667, 0.3333, 0.5175], ["N", 0.3333, 0.6667, 0.5175], ["N", 0.3333, 0.1667, 0.5175], ["N", 0.5, 0.5, 0.5175], ["N", 0.6667, 0.8333, 0.5175], ["N", 0.5, 0.0, 0.5175], ["N", 0.6667, 0.3333, 0.5175], ["N", 0.8333, 0.6667, 0.5175], ["N", 0.8333, 0.1667, 0.5175], ["Ga", 0.0, 0.5, 0.4767], ["Ga", 0.1667, 0.8333, 0.4767], ["Ga", 0.0, 0.0, 0.4767], ["Ga", 0.1667, 0.3333, 0.4767], ["Ga", 0.3333, 0.6667, 0.4767], ["Ga", 0.3333, 0.1667, 0.4767], ["Ga", 0.5, 0.5, 0.4767], ["Ga", 0.6667, 0.8333, 0.4767], ["Ga", 0.5, 0.0, 0.4767], ["Ga", 0.6667, 0.3333, 0.4767], ["Ga", 0.8333, 0.6667, 0.4767], ["Ga", 0.8333, 0.1667, 0.4767], ["N", 0.1667, 0.6667, 0.4634], ["N", 0.3333, 1.0, 0.4634], ["N", 0.1667, 0.1667, 0.4634], ["N", 0.3333, 0.5, 0.4634], ["N", 0.5, 0.8333, 0.4634], ["N", 0.5, 0.3333, 0.4634], ["N", 0.6667, 0.6667, 0.4634], ["N", 0.8333, 1.0, 0.4634], ["N", 0.6667, 0.1667, 0.4634], ["N", 0.8333, 0.5, 0.4634], ["N", 0.0, 0.8333, 0.4634], ["N", 1.0, 0.3333, 0.4634], ["Ga", 0.1667, 0.6667, 0.4226], ["Ga", 0.3333, 1.0, 0.4226], ["Ga", 0.1667, 0.1667, 0.4226], ["Ga", 0.3333, 0.5, 0.4226], ["Ga", 0.5, 0.8333, 0.4226], ["Ga", 0.5, 0.3333, 0.4226], ["Ga", 0.6667, 0.6667, 0.4226], ["Ga", 0.8333, 1.0, 0.4226], ["Ga", 0.6667, 0.1667, 0.4226], ["Ga", 0.8333, 0.5, 0.4226], ["Ga", 0.0, 0.8333, 0.4226], ["Ga", 1.0, 0.3333, 0.4226], ["N", 0.0, 0.5, 0.4092], ["N", 0.1667, 0.8333, 0.4092], ["N", 0.0, 0.0, 0.4092], ["N", 0.1667, 0.3333, 0.4092], ["N", 0.3333, 0.6667, 0.4092], ["N", 0.3333, 0.1667, 0.4092], ["N", 0.5, 0.5, 0.4092], ["N", 0.6667, 0.8333, 0.4092], ["N", 0.5, 0.0, 0.4092], ["N", 0.6667, 0.3333, 0.4092], ["N", 0.8333, 0.6667, 0.4092], ["N", 0.8333, 0.1667, 0.4092], ["Ga", 0.0, 0.5, 0.3684], ["Ga", 0.1667, 0.8333, 0.3684], ["Ga", 0.0, 0.0, 0.3684], ["Ga", 0.1667, 0.3333, 0.3684], ["Ga", 0.3333, 0.6667, 0.3684], ["Ga", 0.3333, 0.1667, 0.3684], ["Ga", 0.5, 0.5, 0.3684], ["Ga", 0.6667, 0.8333, 0.3684], ["Ga", 0.5, 0.0, 0.3684], ["Ga", 0.6667, 0.3333, 0.3684], ["Ga", 0.8333, 0.6667, 0.3684], ["Ga", 0.8333, 0.1667, 0.3684], ["N", 0.1667, 0.6667, 0.3551], ["N", 0.3333, 1.0, 0.3551], ["N", 0.1667, 0.1667, 0.3551], ["N", 0.3333, 0.5, 0.3551], ["N", 0.5, 0.8333, 0.3551], ["N", 0.5, 0.3333, 0.3551], ["N", 0.6667, 0.6667, 0.3551], ["N", 0.8333, 1.0, 0.3551], ["N", 0.6667, 0.1667, 0.3551], ["N", 0.8333, 0.5, 0.3551], ["N", 0.0, 0.8333, 0.3551], ["N", 1.0, 0.3333, 0.3551], ["H", 0.3333, 1.0, 0.3338], ["H", 0.1667, 0.1667, 0.3338], ["H", 0.3333, 0.5, 0.3338], ["H", 0.5, 0.8333, 0.3338], ["H", 0.6667, 0.6667, 0.3338], ["H", 0.6667, 0.1667, 0.3338], ["H", 0.8333, 0.5, 0.3338], ["H", 0.0, 0.8333, 0.3338], ["H", 1.0, 0.3333, 0.3338], ["Ga", 0.0039, 0.5031, 0.0024], ["Ga", 0.1652, 0.8381, 0.0009], ["Ga", 0.9914, 0.993, 0.0011], ["Ga", 0.162, 0.3326, 0.0014], ["Ga", 0.3334, 0.6709, 0.0016], ["Ga", 0.3283, 0.1629, 0.0009], ["Ga", 0.4881, 0.4919, 0.9989], ["Ga", 0.6675, 0.8309, 0.9992], ["Ga", 0.5072, 0.0012, 0.9993], ["Ga", 0.6635, 0.332, 0.0017], ["Ga", 0.8311, 0.6616, 0.9975], ["Ga", 0.8351, 0.1696, 0.9997], ["N", 0.1681, 0.6723, 0.0146], ["N", 0.3383, 0.9996, 0.013], ["N", 0.1599, 0.163, 0.0139], ["N", 0.3294, 0.5021, 0.0139], ["N", 0.5038, 0.8339, 0.0136], ["N", 0.4948, 0.3304, 0.0134], ["N", 0.662, 0.6594, 0.0114], ["N", 0.829, 0.9999, 0.0131], ["N", 0.6677, 0.1676, 0.0139], ["N", 0.8331, 0.5001, 0.013], ["N", 0.9939, 0.8276, 0.0139], ["N", 0.9973, 0.3339, 0.0148], ["Ga", 0.1674, 0.6678, 0.0548], ["Ga", 0.3346, 0.9998, 0.0539], ["Ga", 0.1655, 0.1661, 0.0543], ["Ga", 0.3332, 0.5005, 0.0543], ["Ga", 0.5012, 0.834, 0.0541], ["Ga", 0.499, 0.333, 0.0542], ["Ga", 0.6663, 0.6655, 0.0531], ["Ga", 0.8326, 0.0003, 0.054], ["Ga", 0.6669, 0.1664, 0.0542], ["Ga", 0.8334, 0.5008, 0.054], ["Ga", 0.9988, 0.8319, 0.0542], ["Ga", 0.9994, 0.3331, 0.0547], ["N", 0.0, 0.5, 0.0675], ["N", 0.1667, 0.8333, 0.0675], ["N", 0.0, 0.0, 0.0675], ["N", 0.1667, 0.3333, 0.0675], ["N", 0.3333, 0.6667, 0.0675], ["N", 0.3333, 0.1667, 0.0675], ["N", 0.5, 0.5, 0.0675], ["N", 0.6667, 0.8333, 0.0675], ["N", 0.5, 0.0, 0.0675], ["N", 0.6667, 0.3333, 0.0675], ["N", 0.8333, 0.6667, 0.0675], ["N", 0.8333, 0.1667, 0.0675], ["Ga", 0.0, 0.5, 0.1083], ["Ga", 0.1667, 0.8333, 0.1083], ["Ga", 0.0, 0.0, 0.1083], ["Ga", 0.1667, 0.3333, 0.1083], ["Ga", 0.3333, 0.6667, 0.1083], ["Ga", 0.3333, 0.1667, 0.1083], ["Ga", 0.5, 0.5, 0.1083], ["Ga", 0.6667, 0.8333, 0.1083], ["Ga", 0.5, 0.0, 0.1083], ["Ga", 0.6667, 0.3333, 0.1083], ["Ga", 0.8333, 0.6667, 0.1083], ["Ga", 0.8333, 0.1667, 0.1083], ["N", 0.1667, 0.6667, 0.1217], ["N", 0.3333, 1.0, 0.1217], ["N", 0.1667, 0.1667, 0.1217], ["N", 0.3333, 0.5, 0.1217], ["N", 0.5, 0.8333, 0.1217], ["N", 0.5, 0.3333, 0.1217], ["N", 0.6667, 0.6667, 0.1217], ["N", 0.8333, 1.0, 0.1217], ["N", 0.6667, 0.1667, 0.1217], ["N", 0.8333, 0.5, 0.1217], ["N", 0.0, 0.8333, 0.1217], ["N", 1.0, 0.3333, 0.1217], ["Ga", 0.1667, 0.6667, 0.1625], ["Ga", 0.3333, 1.0, 0.1625], ["Ga", 0.1667, 0.1667, 0.1625], ["Ga", 0.3333, 0.5, 0.1625], ["Ga", 0.5, 0.8333, 0.1625], ["Ga", 0.5, 0.3333, 0.1625], ["Ga", 0.6667, 0.6667, 0.1625], ["Ga", 0.8333, 1.0, 0.1625], ["Ga", 0.6667, 0.1667, 0.1625], ["Ga", 0.8333, 0.5, 0.1625], ["Ga", 0.0, 0.8333, 0.1625], ["Ga", 1.0, 0.3333, 0.1625], ["N", 0.0, 0.5, 0.1758], ["N", 0.1667, 0.8333, 0.1758], ["N", 0.0, 0.0, 0.1758], ["N", 0.1667, 0.3333, 0.1758], ["N", 0.3333, 0.6667, 0.1758], ["N", 0.3333, 0.1667, 0.1758], ["N", 0.5, 0.5, 0.1758], ["N", 0.6667, 0.8333, 0.1758], ["N", 0.5, 0.0, 0.1758], ["N", 0.6667, 0.3333, 0.1758], ["N", 0.8333, 0.6667, 0.1758], ["N", 0.8333, 0.1667, 0.1758], ["Ga", 0.0, 0.5, 0.2166], ["Ga", 0.1667, 0.8333, 0.2166], ["Ga", 0.0, 0.0, 0.2166], ["Ga", 0.1667, 0.3333, 0.2166], ["Ga", 0.3333, 0.6667, 0.2166], ["Ga", 0.3333, 0.1667, 0.2166], ["Ga", 0.5, 0.5, 0.2166], ["Ga", 0.6667, 0.8333, 0.2166], ["Ga", 0.5, 0.0, 0.2166], ["Ga", 0.6667, 0.3333, 0.2166], ["Ga", 0.8333, 0.6667, 0.2166], ["Ga", 0.8333, 0.1667, 0.2166], ["N", 0.1667, 0.6667, 0.23], ["N", 0.3333, 1.0, 0.23], ["N", 0.1667, 0.1667, 0.23], ["N", 0.3333, 0.5, 0.23], ["N", 0.5, 0.8333, 0.23], ["N", 0.5, 0.3333, 0.23], ["N", 0.6667, 0.6667, 0.23], ["N", 0.8333, 1.0, 0.23], ["N", 0.6667, 0.1667, 0.23], ["N", 0.8333, 0.5, 0.23], ["N", 0.0, 0.8333, 0.23], ["N", 1.0, 0.3333, 0.23], ["H", 0.3333, 1.0, 0.2512], ["H", 0.1667, 0.1667, 0.2512], ["H", 0.3333, 0.5, 0.2512], ["H", 0.5, 0.8333, 0.2512], ["H", 0.6667, 0.6667, 0.2512], ["H", 0.6667, 0.1667, 0.2512], ["H", 0.8333, 0.5, 0.2512], ["H", 0.0, 0.8333, 0.2512], ["H", 1.0, 0.3333, 0.2512], ["O", 0.6269, 0.3142, 0.624], ["O", 0.4462, 0.8589, 0.6826], ["O", 0.0644, 0.7265, 0.7847], ["O", 0.0388, 0.6139, 0.679], ["O", 0.4563, 0.7856, 0.913], ["O", 0.1024, 0.3225, 0.8374], ["Al", 0.1612, 0.4948, 0.6369], ["O", 0.046, 0.5296, 0.9644], ["O", 0.2654, 0.1126, 0.9651], ["O", 0.6609, 0.3252, 0.9634], ["Al", 0.8009, 0.7881, 0.9401], ["O", 0.2116, 0.9906, 0.906], ["Nb", 0.4356, 0.3191, 0.8344], ["O", 0.8404, 0.8187, 0.7685], ["O", 0.9669, 0.7349, 0.7286], ["Al", 0.0923, 0.1795, 0.7016], ["Al", 0.4909, 0.6417, 0.6331], ["O", 0.8593, 0.1806, 0.624], ["Al", 0.765, 0.4678, 0.9395], ["Nb", 0.3981, 0.9868, 0.8344], ["Nb", 0.9032, 0.6903, 0.7666], ["O", 0.8218, 0.3612, 0.6599], ["O", 0.3482, 0.4409, 0.7613], ["O", 0.2861, 0.0181, 0.6766], ["O", 0.2117, 0.8918, 0.8232], ["O", 0.0306, 0.5258, 0.6236], ["O", 0.0935, 0.1516, 0.6657], ["O", 0.5705, 0.1406, 0.6777], ["O", 0.1855, 0.5571, 0.7315], ["Al", 0.8025, 0.9145, 0.7933], ["O", 0.3927, 0.9835, 0.8727], ["O", 0.0708, 0.0584, 0.8635], ["O", 0.5129, 0.3996, 0.6718], ["O", 0.4758, 0.1621, 0.8192], ["O", 0.6277, 0.7984, 0.6219], ["O", 0.7374, 0.7901, 0.6975], ["Nb", 0.1192, 0.0054, 0.9401], ["O", 0.3428, 0.7221, 0.9635], ["Al", 0.5163, 0.8386, 0.9473], ["Al", 0.0006, 0.3693, 0.9446], ["O", 0.9464, 0.9298, 0.964], ["O", 0.7283, 0.0267, 0.6644], ["O", 0.1733, 0.6803, 0.9149], ["Al", 0.5158, 0.7826, 0.8004], ["O", 0.5528, 0.0424, 0.6224], ["Nb", 0.8921, 0.5547, 0.6547], ["O", 0.8488, 0.3714, 0.9286], ["O", 0.6728, 0.7096, 0.9131], ["O", 0.2772, 0.6083, 0.863], ["Nb", 0.0344, 0.7233, 0.8274], ["Nb", 0.2937, 0.6223, 0.9014], ["O", 0.3775, 0.27, 0.9161], ["Al", 0.013, 0.1756, 0.6359], ["O", 0.8617, 0.6413, 0.6233], ["Nb", 0.6154, 0.8645, 0.6824], ["O", 0.4216, 0.7564, 0.7666], ["O", 0.4303, 0.4374, 0.8615], ["Al", 0.0488, 0.9222, 0.8835], ["O", 0.1255, 0.4848, 0.7884], ["Al", 0.4183, 0.9992, 0.6931], ["O", 0.6937, 0.1882, 0.7534], ["O", 0.8661, 0.4137, 0.7188], ["Al", 0.6841, 0.6287, 0.8245], ["Nb", 0.6822, 0.1713, 0.6472], ["O", 0.0246, 0.0355, 0.6206], ["Al", 0.0773, 0.1425, 0.8329], ["Nb", 0.2799, 0.3549, 0.9346], ["Nb", 0.4234, 0.1413, 0.8984], ["O", 0.9429, 0.042, 0.8102], ["Nb", 0.4268, 0.3792, 0.732], ["O", 0.0533, 0.568, 0.8346], ["O", 0.5664, 0.0102, 0.9616], ["O", 0.5005, 0.2555, 0.8682], ["O", 0.3271, 0.626, 0.6233], ["O", 0.4339, 0.9862, 0.7299], ["O", 0.8492, 0.2065, 0.9616], ["O", 0.0085, 0.8635, 0.6666], ["O", 0.411, 0.4314, 0.9635], ["O", 0.6578, 0.8146, 0.96], ["O", 0.1438, 0.3386, 0.6213], ["Al", 0.7231, 0.3543, 0.742], ["O", 0.0039, 0.0056, 0.7143], ["O", 0.3324, 0.1879, 0.6257], ["O", 0.4923, 0.4901, 0.6206], ["O", 0.662, 0.952, 0.7195], ["O", 0.1169, 0.1602, 0.9271], ["O", 0.6959, 0.6263, 0.8606], ["O", 0.6682, 0.4642, 0.9105], ["O", 0.0153, 0.778, 0.8625], ["O", 0.1391, 0.4518, 0.6717], ["O", 0.8529, 0.672, 0.8125], ["O", 0.6621, 0.9418, 0.7805], ["Nb", 0.1861, 0.5044, 0.8286], ["O", 0.5288, 0.6631, 0.6685], ["Al", 0.1737, 0.6961, 0.9508], ["O", 0.7764, 0.5019, 0.7635], ["Nb", 0.5894, 0.9999, 0.7487], ["O", 0.568, 0.1482, 0.9179], ["O", 0.3652, 0.603, 0.809], ["O", 0.2655, 0.2604, 0.7137], ["O", 0.1475, 0.8302, 0.9622], ["O", 0.3972, 0.5176, 0.9105], ["Nb", 0.5869, 0.55, 0.8919], ["Al", 0.6108, 0.5712, 0.6839], ["Al", 0.4892, 0.3421, 0.6382], ["O", 0.8056, 0.6342, 0.9575], ["O", 0.1793, 0.895, 0.6224], ["O", 0.5629, 0.4623, 0.8116], ["O", 0.4784, 0.8864, 0.8224], ["O", 0.1511, 0.4329, 0.9193], ["O", 0.1344, 0.3349, 0.964], ["Al", 0.6951, 0.1988, 0.9453], ["O", 0.5388, 0.5513, 0.7178], ["O", 0.9507, 0.8666, 0.9156], ["Nb", 0.2793, 0.5654, 0.7652], ["O", 0.0136, 0.2756, 0.7122], ["Nb", 0.0397, 0.4528, 0.7044], ["Nb", 0.1706, 0.014, 0.6478], ["Nb", 0.921, 0.8267, 0.701], ["O", 0.2573, 0.2225, 0.8207], ["O", 0.5443, 0.3081, 0.7366], ["O", 0.6603, 0.7647, 0.812], ["O", 0.7859, 0.6041, 0.6799]]}, "structure_after_r2scan": {"lattice_angstrom": [[9.567, 5.524, 0.0], [-9.567, 5.524, 0.0], [0.0, 0.0, 47.961]], "sites_fractional": [["Ga", 0.0011, 0.5021, 0.5854], ["Ga", 0.1693, 0.8387, 0.585], ["Ga", 0.0011, 0.9988, 0.5832], ["Ga", 0.169, 0.3346, 0.5828], ["Ga", 0.334, 0.6668, 0.5844], ["Ga", 0.3334, 0.1679, 0.5861], ["Ga", 0.5029, 0.4989, 0.5821], ["Ga", 0.6666, 0.8322, 0.5859], ["Ga", 0.5066, 0.0043, 0.5852], ["Ga", 0.6647, 0.3314, 0.5857], ["Ga", 0.837, 0.6634, 0.5867], ["Ga", 0.8387, 0.1693, 0.585], ["N", 0.1691, 0.6713, 0.5723], ["N", 0.3389, 0.0046, 0.5723], ["N", 0.17, 0.168, 0.5708], ["N", 0.3357, 0.5015, 0.5705], ["N", 0.4994, 0.8344, 0.5719], ["N", 0.4995, 0.3304, 0.5712], ["N", 0.6727, 0.6671, 0.5717], ["N", 0.8325, 0.9991, 0.5719], ["N", 0.6729, 0.1702, 0.5716], ["N", 0.8327, 0.496, 0.572], ["N", 0.0001, 0.8314, 0.5716], ["N", 0.0022, 0.3366, 0.5709], ["Ga", 0.167, 0.6674, 0.5312], ["Ga", 0.3345, 0.0011, 0.5314], ["Ga", 0.1678, 0.1671, 0.5305], ["Ga", 0.3334, 0.5003, 0.5302], ["Ga", 0.5, 0.8337, 0.5312], ["Ga", 0.4998, 0.3321, 0.5307], ["Ga", 0.6687, 0.6676, 0.5311], ["Ga", 0.8326, 0.9998, 0.5311], ["Ga", 0.6679, 0.1677, 0.5311], ["Ga", 0.833, 0.4993, 0.5314], ["Ga", 0.9994, 0.8323, 0.531], ["Ga", 0.9996, 0.3338, 0.5307], ["N", 0.0, 0.5, 0.5175], ["N", 0.1667, 0.8333, 0.5175], ["N", 0.0, 0.0, 0.5175], ["N", 0.1667, 0.3333, 0.5175], ["N", 0.3333, 0.6667, 0.5175], ["N", 0.3333, 0.1667, 0.5175], ["N", 0.5, 0.5, 0.5175], ["N", 0.6667, 0.8333, 0.5175], ["N", 0.5, 0.0, 0.5175], ["N", 0.6667, 0.3333, 0.5175], ["N", 0.8333, 0.6667, 0.5175], ["N", 0.8333, 0.1667, 0.5175], ["Ga", 0.0, 0.5, 0.4767], ["Ga", 0.1667, 0.8333, 0.4767], ["Ga", 0.0, 0.0, 0.4767], ["Ga", 0.1667, 0.3333, 0.4767], ["Ga", 0.3333, 0.6667, 0.4767], ["Ga", 0.3333, 0.1667, 0.4767], ["Ga", 0.5, 0.5, 0.4767], ["Ga", 0.6667, 0.8333, 0.4767], ["Ga", 0.5, 0.0, 0.4767], ["Ga", 0.6667, 0.3333, 0.4767], ["Ga", 0.8333, 0.6667, 0.4767], ["Ga", 0.8333, 0.1667, 0.4767], ["N", 0.1667, 0.6667, 0.4634], ["N", 0.3333, 1.0, 0.4634], ["N", 0.1667, 0.1667, 0.4634], ["N", 0.3333, 0.5, 0.4634], ["N", 0.5, 0.8333, 0.4634], ["N", 0.5, 0.3333, 0.4634], ["N", 0.6667, 0.6667, 0.4634], ["N", 0.8333, 1.0, 0.4634], ["N", 0.6667, 0.1667, 0.4634], ["N", 0.8333, 0.5, 0.4634], ["N", 0.0, 0.8333, 0.4634], ["N", 1.0, 0.3333, 0.4634], ["Ga", 0.1667, 0.6667, 0.4226], ["Ga", 0.3333, 1.0, 0.4226], ["Ga", 0.1667, 0.1667, 0.4226], ["Ga", 0.3333, 0.5, 0.4226], ["Ga", 0.5, 0.8333, 0.4226], ["Ga", 0.5, 0.3333, 0.4226], ["Ga", 0.6667, 0.6667, 0.4226], ["Ga", 0.8333, 1.0, 0.4226], ["Ga", 0.6667, 0.1667, 0.4226], ["Ga", 0.8333, 0.5, 0.4226], ["Ga", 0.0, 0.8333, 0.4226], ["Ga", 1.0, 0.3333, 0.4226], ["N", 0.0, 0.5, 0.4092], ["N", 0.1667, 0.8333, 0.4092], ["N", 0.0, 0.0, 0.4092], ["N", 0.1667, 0.3333, 0.4092], ["N", 0.3333, 0.6667, 0.4092], ["N", 0.3333, 0.1667, 0.4092], ["N", 0.5, 0.5, 0.4092], ["N", 0.6667, 0.8333, 0.4092], ["N", 0.5, 0.0, 0.4092], ["N", 0.6667, 0.3333, 0.4092], ["N", 0.8333, 0.6667, 0.4092], ["N", 0.8333, 0.1667, 0.4092], ["Ga", 0.0, 0.5, 0.3684], ["Ga", 0.1667, 0.8333, 0.3684], ["Ga", 0.0, 0.0, 0.3684], ["Ga", 0.1667, 0.3333, 0.3684], ["Ga", 0.3333, 0.6667, 0.3684], ["Ga", 0.3333, 0.1667, 0.3684], ["Ga", 0.5, 0.5, 0.3684], ["Ga", 0.6667, 0.8333, 0.3684], ["Ga", 0.5, 0.0, 0.3684], ["Ga", 0.6667, 0.3333, 0.3684], ["Ga", 0.8333, 0.6667, 0.3684], ["Ga", 0.8333, 0.1667, 0.3684], ["N", 0.1667, 0.6667, 0.3551], ["N", 0.3333, 1.0, 0.3551], ["N", 0.1667, 0.1667, 0.3551], ["N", 0.3333, 0.5, 0.3551], ["N", 0.5, 0.8333, 0.3551], ["N", 0.5, 0.3333, 0.3551], ["N", 0.6667, 0.6667, 0.3551], ["N", 0.8333, 1.0, 0.3551], ["N", 0.6667, 0.1667, 0.3551], ["N", 0.8333, 0.5, 0.3551], ["N", 0.0, 0.8333, 0.3551], ["N", 1.0, 0.3333, 0.3551], ["H", 0.3333, 1.0, 0.3338], ["H", 0.1667, 0.1667, 0.3338], ["H", 0.3333, 0.5, 0.3338], ["H", 0.5, 0.8333, 0.3338], ["H", 0.6667, 0.6667, 0.3338], ["H", 0.6667, 0.1667, 0.3338], ["H", 0.8333, 0.5, 0.3338], ["H", 0.0, 0.8333, 0.3338], ["H", 1.0, 0.3333, 0.3338], ["Ga", 0.0039, 0.5034, 0.0024], ["Ga", 0.1652, 0.8381, 0.0006], ["Ga", 0.9914, 0.9932, 0.0009], ["Ga", 0.1618, 0.3328, 0.0014], ["Ga", 0.3332, 0.6711, 0.0015], ["Ga", 0.3277, 0.1632, 0.0007], ["Ga", 0.488, 0.4924, 0.9987], ["Ga", 0.6672, 0.8311, 0.999], ["Ga", 0.5071, 0.0015, 0.9992], ["Ga", 0.6633, 0.3321, 0.0016], ["Ga", 0.8309, 0.6618, 0.9975], ["Ga", 0.835, 0.1699, 0.9997], ["N", 0.1683, 0.6727, 0.0145], ["N", 0.338, 0.0002, 0.0128], ["N", 0.1596, 0.1631, 0.0138], ["N", 0.3293, 0.5022, 0.0137], ["N", 0.5037, 0.8343, 0.0135], ["N", 0.4946, 0.3308, 0.0133], ["N", 0.6623, 0.66, 0.0113], ["N", 0.8291, 0.0, 0.013], ["N", 0.6677, 0.1678, 0.0138], ["N", 0.8331, 0.5004, 0.013], ["N", 0.9941, 0.828, 0.0137], ["N", 0.9973, 0.3344, 0.0148], ["Ga", 0.1673, 0.6679, 0.0547], ["Ga", 0.3346, 0.9999, 0.0538], ["Ga", 0.1655, 0.1661, 0.0543], ["Ga", 0.3331, 0.5005, 0.0542], ["Ga", 0.5011, 0.834, 0.054], ["Ga", 0.499, 0.3332, 0.0541], ["Ga", 0.6662, 0.6655, 0.053], ["Ga", 0.8325, 0.0002, 0.0539], ["Ga", 0.6669, 0.1664, 0.0541], ["Ga", 0.8335, 0.5009, 0.054], ["Ga", 0.9989, 0.8319, 0.0541], ["Ga", 0.9994, 0.333, 0.0547], ["N", 0.0, 0.5, 0.0675], ["N", 0.1667, 0.8333, 0.0675], ["N", 0.0, 0.0, 0.0675], ["N", 0.1667, 0.3333, 0.0675], ["N", 0.3333, 0.6667, 0.0675], ["N", 0.3333, 0.1667, 0.0675], ["N", 0.5, 0.5, 0.0675], ["N", 0.6667, 0.8333, 0.0675], ["N", 0.5, 0.0, 0.0675], ["N", 0.6667, 0.3333, 0.0675], ["N", 0.8333, 0.6667, 0.0675], ["N", 0.8333, 0.1667, 0.0675], ["Ga", 0.0, 0.5, 0.1083], ["Ga", 0.1667, 0.8333, 0.1083], ["Ga", 0.0, 0.0, 0.1083], ["Ga", 0.1667, 0.3333, 0.1083], ["Ga", 0.3333, 0.6667, 0.1083], ["Ga", 0.3333, 0.1667, 0.1083], ["Ga", 0.5, 0.5, 0.1083], ["Ga", 0.6667, 0.8333, 0.1083], ["Ga", 0.5, 0.0, 0.1083], ["Ga", 0.6667, 0.3333, 0.1083], ["Ga", 0.8333, 0.6667, 0.1083], ["Ga", 0.8333, 0.1667, 0.1083], ["N", 0.1667, 0.6667, 0.1217], ["N", 0.3333, 1.0, 0.1217], ["N", 0.1667, 0.1667, 0.1217], ["N", 0.3333, 0.5, 0.1217], ["N", 0.5, 0.8333, 0.1217], ["N", 0.5, 0.3333, 0.1217], ["N", 0.6667, 0.6667, 0.1217], ["N", 0.8333, 1.0, 0.1217], ["N", 0.6667, 0.1667, 0.1217], ["N", 0.8333, 0.5, 0.1217], ["N", 0.0, 0.8333, 0.1217], ["N", 1.0, 0.3333, 0.1217], ["Ga", 0.1667, 0.6667, 0.1625], ["Ga", 0.3333, 1.0, 0.1625], ["Ga", 0.1667, 0.1667, 0.1625], ["Ga", 0.3333, 0.5, 0.1625], ["Ga", 0.5, 0.8333, 0.1625], ["Ga", 0.5, 0.3333, 0.1625], ["Ga", 0.6667, 0.6667, 0.1625], ["Ga", 0.8333, 1.0, 0.1625], ["Ga", 0.6667, 0.1667, 0.1625], ["Ga", 0.8333, 0.5, 0.1625], ["Ga", 0.0, 0.8333, 0.1625], ["Ga", 1.0, 0.3333, 0.1625], ["N", 0.0, 0.5, 0.1758], ["N", 0.1667, 0.8333, 0.1758], ["N", 0.0, 0.0, 0.1758], ["N", 0.1667, 0.3333, 0.1758], ["N", 0.3333, 0.6667, 0.1758], ["N", 0.3333, 0.1667, 0.1758], ["N", 0.5, 0.5, 0.1758], ["N", 0.6667, 0.8333, 0.1758], ["N", 0.5, 0.0, 0.1758], ["N", 0.6667, 0.3333, 0.1758], ["N", 0.8333, 0.6667, 0.1758], ["N", 0.8333, 0.1667, 0.1758], ["Ga", 0.0, 0.5, 0.2166], ["Ga", 0.1667, 0.8333, 0.2166], ["Ga", 0.0, 0.0, 0.2166], ["Ga", 0.1667, 0.3333, 0.2166], ["Ga", 0.3333, 0.6667, 0.2166], ["Ga", 0.3333, 0.1667, 0.2166], ["Ga", 0.5, 0.5, 0.2166], ["Ga", 0.6667, 0.8333, 0.2166], ["Ga", 0.5, 0.0, 0.2166], ["Ga", 0.6667, 0.3333, 0.2166], ["Ga", 0.8333, 0.6667, 0.2166], ["Ga", 0.8333, 0.1667, 0.2166], ["N", 0.1667, 0.6667, 0.23], ["N", 0.3333, 1.0, 0.23], ["N", 0.1667, 0.1667, 0.23], ["N", 0.3333, 0.5, 0.23], ["N", 0.5, 0.8333, 0.23], ["N", 0.5, 0.3333, 0.23], ["N", 0.6667, 0.6667, 0.23], ["N", 0.8333, 1.0, 0.23], ["N", 0.6667, 0.1667, 0.23], ["N", 0.8333, 0.5, 0.23], ["N", 0.0, 0.8333, 0.23], ["N", 1.0, 0.3333, 0.23], ["H", 0.3333, 1.0, 0.2512], ["H", 0.1667, 0.1667, 0.2512], ["H", 0.3333, 0.5, 0.2512], ["H", 0.5, 0.8333, 0.2512], ["H", 0.6667, 0.6667, 0.2512], ["H", 0.6667, 0.1667, 0.2512], ["H", 0.8333, 0.5, 0.2512], ["H", 0.0, 0.8333, 0.2512], ["H", 1.0, 0.3333, 0.2512], ["O", 0.6282, 0.3127, 0.6243], ["O", 0.4483, 0.8554, 0.6818], ["O", 0.067, 0.722, 0.7849], ["O", 0.0411, 0.6073, 0.679], ["O", 0.4577, 0.7851, 0.9128], ["O", 0.099, 0.3154, 0.8385], ["Al", 0.1625, 0.4901, 0.637], ["O", 0.0462, 0.5286, 0.9644], ["O", 0.265, 0.115, 0.9648], ["O", 0.6621, 0.3249, 0.9634], ["Al", 0.801, 0.7864, 0.9399], ["O", 0.211, 0.9894, 0.906], ["Nb", 0.4365, 0.3178, 0.8342], ["O", 0.8397, 0.81, 0.7689], ["O", 0.965, 0.7247, 0.7287], ["Al", 0.0957, 0.1711, 0.7018], ["Al", 0.4904, 0.6374, 0.6335], ["O", 0.861, 0.1756, 0.6241], ["Al", 0.7661, 0.4671, 0.9395], ["Nb", 0.3965, 0.9838, 0.8337], ["Nb", 0.9045, 0.683, 0.7669], ["O", 0.8238, 0.3557, 0.6597], ["O", 0.3561, 0.4324, 0.7607], ["O", 0.2898, 0.0152, 0.6765], ["O", 0.209, 0.8919, 0.8234], ["O", 0.0315, 0.5203, 0.6236], ["O", 0.0966, 0.1452, 0.6657], ["O", 0.5723, 0.1375, 0.6778], ["O", 0.1893, 0.5452, 0.7321], ["Al", 0.8036, 0.9087, 0.7934], ["O", 0.3922, 0.9845, 0.8721], ["O", 0.0722, 0.0512, 0.863], ["O", 0.5132, 0.3975, 0.6727], ["O", 0.4753, 0.1604, 0.8194], ["O", 0.6273, 0.7939, 0.6223], ["O", 0.7391, 0.7817, 0.6956], ["Nb", 0.1186, 0.0062, 0.9399], ["O", 0.3426, 0.721, 0.9632], ["Al", 0.516, 0.8381, 0.9471], ["Al", 0.001, 0.3684, 0.9445], ["O", 0.946, 0.9295, 0.9637], ["O", 0.7322, 0.0262, 0.6652], ["O", 0.1733, 0.6779, 0.9147], ["Al", 0.5165, 0.7773, 0.8002], ["O", 0.5542, 0.0397, 0.6224], ["Nb", 0.8958, 0.5498, 0.6547], ["O", 0.8493, 0.3706, 0.9285], ["O", 0.6721, 0.7067, 0.9131], ["O", 0.2803, 0.6056, 0.8629], ["Nb", 0.0351, 0.7182, 0.8275], ["Nb", 0.2955, 0.6216, 0.9012], ["O", 0.3747, 0.2679, 0.9159], ["Al", 0.0153, 0.1706, 0.6361], ["O", 0.8626, 0.6368, 0.6234], ["Nb", 0.6168, 0.8601, 0.6821], ["O", 0.4263, 0.7479, 0.766], ["O", 0.4311, 0.4367, 0.8613], ["Al", 0.0501, 0.9163, 0.8834], ["O", 0.129, 0.4692, 0.7886], ["Al", 0.4212, 0.995, 0.6932], ["O", 0.6971, 0.1789, 0.7524], ["O", 0.8724, 0.4085, 0.719], ["Al", 0.6857, 0.6254, 0.8249], ["Nb", 0.684, 0.1668, 0.6475], ["O", 0.0258, 0.0304, 0.6206], ["Al", 0.0783, 0.1385, 0.8329], ["Nb", 0.2797, 0.3539, 0.9347], ["Nb", 0.424, 0.1406, 0.8982], ["O", 0.9452, 0.0374, 0.81], ["Nb", 0.4337, 0.3731, 0.7306], ["O", 0.0586, 0.5646, 0.8338], ["O", 0.565, 0.0095, 0.9615], ["O", 0.5016, 0.2567, 0.8685], ["O", 0.3274, 0.622, 0.6232], ["O", 0.4346, 0.9783, 0.7298], ["O", 0.8488, 0.2056, 0.9616], ["O", 0.0131, 0.8557, 0.6665], ["O", 0.4125, 0.4333, 0.9633], ["O", 0.6578, 0.8145, 0.9599], ["O", 0.1447, 0.3339, 0.6213], ["Al", 0.7295, 0.3474, 0.742], ["O", 0.0039, 0.9963, 0.714], ["O", 0.3344, 0.186, 0.626], ["O", 0.494, 0.4871, 0.6209], ["O", 0.6589, 0.9378, 0.7196], ["O", 0.1137, 0.1595, 0.9269], ["O", 0.6975, 0.624, 0.861], ["O", 0.6669, 0.4602, 0.9108], ["O", 0.0158, 0.7699, 0.8629], ["O", 0.1454, 0.449, 0.6717], ["O", 0.8538, 0.6661, 0.813], ["O", 0.6643, 0.937, 0.7809], ["Nb", 0.1867, 0.4962, 0.8285], ["O", 0.5245, 0.6565, 0.6689], ["Al", 0.1734, 0.6946, 0.9505], ["O", 0.7825, 0.4929, 0.7641], ["Nb", 0.589, 0.9903, 0.7488], ["O", 0.5691, 0.1485, 0.9176], ["O", 0.3673, 0.597, 0.8088], ["O", 0.2687, 0.2519, 0.7134], ["O", 0.1487, 0.8296, 0.962], ["O", 0.3972, 0.5164, 0.9104], ["Nb", 0.5866, 0.5466, 0.892], ["Al", 0.6153, 0.5719, 0.6842], ["Al", 0.4911, 0.3399, 0.639], ["O", 0.8061, 0.633, 0.9575], ["O", 0.1825, 0.8928, 0.6222], ["O", 0.5659, 0.4598, 0.8117], ["O", 0.4722, 0.88, 0.8212], ["O", 0.1521, 0.4316, 0.9193], ["O", 0.133, 0.3327, 0.964], ["Al", 0.6956, 0.1985, 0.9452], ["O", 0.5462, 0.5498, 0.7184], ["O", 0.9512, 0.8647, 0.9154], ["Nb", 0.2857, 0.5546, 0.7657], ["O", 0.0152, 0.2669, 0.7113], ["Nb", 0.0455, 0.4459, 0.7046], ["Nb", 0.1736, 0.0102, 0.6479], ["Nb", 0.9226, 0.8175, 0.7007], ["O", 0.258, 0.2227, 0.8205], ["O", 0.5524, 0.3038, 0.7356], ["O", 0.6613, 0.7607, 0.8125], ["O", 0.7877, 0.5963, 0.6798]]}, "definitions": "The barrier for holes is the channel's valence edge less the insulator's, and that for electrons is the insulator's conduction edge less the channel's. By our own rule, the glass's valence edge passes over one filled level for every 20 anions, which in oxides usually puts it 0.2 to 0.7 eV under the highest, and with nitrogen can put it further. Its conduction edge passes over up to as many empty levels that are spread over fewer than ten atoms.", "run_times": ["r²SCAN and HSE06 on the channel's crystal (4 atoms): 11 s on 16 vCPUs (Intel Xeon).", "melt, quench and vibrations of the glass with PET-MAD, 6 runs (108 atoms): 1,263 to 2,820 s each on 4 vCPUs (AMD EPYC, Intel Xeon).", "r²SCAN relaxation of the glass in the DFT code, 6 runs (108 atoms): 169 to 514 s each on 16 vCPUs (AMD EPYC, Intel Xeon).", "levels of the glass in the DFT code, once with HSE06 and twice with dielectric-dependent PBE0, 6 runs (108 atoms): 266 to 486 s each on 16 vCPUs (AMD EPYC, Intel Xeon).", "melt and quench of the insulator on the channel with PET-MAD, 10 runs (291 atoms): 1,407 to 2,378 s each on 16 vCPUs (AMD EPYC).", "r²SCAN relaxation of the stack in the DFT code, 10 runs (381 atoms): 387 to 877 s each on 16 vCPUs (AMD EPYC, Intel Xeon)."]}